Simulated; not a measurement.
{"formula": "MgZrPtAu", "space_group": "F-43m", "property": "plasma frequency and Fermi velocity", "method": {"name": "r²SCAN", "program": "The DFT code and BoltzTraP2 26.3.1", "known_error": "In our tests on 28 metals, its plasma frequencies missed the measured ones by 13% in the median and were mostly too high, most of all in the magnets Fe and FeSn, at 1.7 and 2.6 times the measured."}, "notes": ["BoltzTraP2 interpolated the bands from 256 irreducible k-points. The sums over the Fermi surface are at 300 K, without spin–orbit coupling. The plasma frequency is Drude's, unscreened. All electrons are taken to have one mean free path λ, which isn't calculated. Correlations that make electrons heavier are left out."], "values": {"plasma_frequency_eV": 5.91, "rms_fermi_velocity_1e5_m_per_s": 6.78, "resistivity_times_mean_free_path_1e-16_ohm_m2": 9.81}, "structure": {"cell": {"a": 6.605}, "sites": [["Mg", "4a", 0, 0, 0], ["Zr", "4b", 0.5, 0.5, 0.5], ["Pt", "4c", 0.25, 0.25, 0.25], ["Au", "4d", 0.75, 0.75, 0.75]], "relaxed_in": "r²SCAN", "starting_structure": "a calculated one from the Alexandria database"}, "ground_state": {"method": "r²SCAN", "program": "dft", "energy_above_hull_meV_per_atom": 84, "magnetic_order": "none"}, "notes_on_the_results": {"notes": ["On their own k-mesh, these sums have 0.52 states per eV and atom at the Fermi level."]}, "run_times": {"this_property": ["r²SCAN single point with band energies, 5 runs (4 atoms, 9×9×9 k-mesh): from 10 s (bands at 45 k-points) to 33 s (bands at 320 k-points) on 4 vCPUs (Intel Xeon), summing to 1.8 min.", "BoltzTraP2, band interpolation and Boltzmann transport, 3 runs (4 atoms, 3 bands): from 7 s (256 irreducible k-points) to 8 s (104 irreducible k-points) on 4 vCPUs (AMD EPYC), summing to 23 s.", "Together these used 8.7 vCPU-minutes."]}}